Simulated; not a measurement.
{"formula": "BaSn2S5", "space_group": "Pccn", "property": "the gap and the moments in a hybrid functional", "method": {"name": "a hybrid functional, starting from the crystal as relaxed in r²SCAN+rVV10", "program": "dft", "settings": {"hybrid": "r2SCANh"}, "run_in": "r²SCANh", "as_run": ["The DFT code calculated the crystal as relaxed in r²SCAN+rVV10, with no atom moved, in r²SCANh, which has 10% exact exchange at every range, with the rest of exchange and correlation from r²SCAN."], "in_general": "Bands and any moments are made self-consistent in the hybrid from the ground state's magnetic order, with atoms held and without spin–orbit coupling. The less a crystal screens, the more exact exchange it needs. In our tests against 125 nonmagnetic solids' measured gaps, HSE06 was mostly nearer where PBE0 gave under 5 eV, which averaged 0.5 too wide. PBE0 was nearer above. Beyond 6.5 eV both fell short. The DFT code gives the levels and the moments, and our own scripts find the band edges among them."}, "notes": ["The DFT code calculated the crystal as relaxed in r²SCAN+rVV10, with no atom moved, in r²SCANh, which has 10% exact exchange at every range, with the rest of exchange and correlation from r²SCAN."], "structure": {"cell": {"a": 6.673, "b": 10.693, "c": 11.352}, "sites": [["Ba", "4c", 0.25, 0.25, 0.1979], ["Sn", "8e", 0.2463, 0.5597, 0.4716], ["S", "4d", 0.25, 0.75, 0.3438], ["S", "8e", 0.0499, 0.5287, 0.6505], ["S", "8e", 0.0708, 0.1357, 0.4364]], "relaxed_in": "r²SCAN+rVV10", "starting_structure": "a measured one from the Crystallography Open Database"}, "values": {"band_gap_by_r²SCANh_in_eV": 2.55}, "notes_on_the_results": {"notes": ["Band gap (r²SCANh): 2.55 eV, indirect, from a point near k = (0, 0, 0.39) to Γ. At their nearest, the two edges' k-points lie 0.22 Å⁻¹ apart. The least direct gap is 2.62 eV, at Γ. r²SCAN+rVV10's own gap is 1.97 eV, and its least direct gap is 2.04 eV. Here k is in the reciprocal axes of the conventional cell."]}, "run_times": {"this_calculation": ["r²SCANh single point with band energies (32 atoms, 12 k-points, bands at 8 k-points): 32 s on 32 vCPUs (AMD EPYC)."]}}